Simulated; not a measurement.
{"material": "amorphous Ti₀.₈Si₀.₂O₂ on SiGe", "family": "amorphous insulators on silicon, germanium and other cubic channels", "design": {"channel": "SiGe", "host": "Ti", "guest": "Si", "share": 0.2, "nitrogen": 0}, "what": "one periodic stack of amorphous Ti₀.₈Si₀.₂O₂ and SiGe(001), with two interfaces", "formula": "Ti32Ge44O96Si52", "method": "A stack is periodic, with two abrupt interfaces on SiGe(001), and has no native oxide, interlayer, hydrogen or fixed charge. The insulator has just enough extra anions to take the electrons of the faces' cut bonds. The channel is an unstrained, ordered cell of eight atoms, and not a random alloy. The insulator was melted and quenched between the faces by the learned potential PET-MAD, with every mass set to 25 u, under restraints that keep the channel whole, its back bonds free of anions, the anions apart and the film unpolarised. Then r²SCAN relaxed it for up to about eight steps at one k-point, with the channel's inner planes held, and lined up the two sides by the potentials at their atoms. The insulator's edges are medians over 6 cells of the glass alone, which PET-MAD quenched and r²SCAN relaxed. They are from PBE0 with 1/ε∞ of exact exchange, in one snapshot of PET-MAD's zero-point and 300 K vibrations. The channel's edges are HSE06's at r²SCAN's lattice, with the valence edge raised as spin–orbit coupling raises r²SCAN's. The code is our DFT code, but for the channel's lattice and spin–orbit shift and the glass's ε∞, which are VASP's.", "check_against_measurements": {"summary": "This method failed its check, against internal photoemission from one group on 12 channels and photoemission from seven groups on silicon. Between channels, a change in the insulator's conduction edge over the channel's valence edge was 0.68 eV off (root mean square), where 0.5 was allowed and predicting no change gives 0.70. A change of insulator was 0.69 eV off for electrons, against 0.64, and 0.87 for holes, against 0.92. Without silica, both were about twice as far off as predicting no change. Against internal photoemission, the conduction edges of insulators other than silica lay 0.5 eV too low on silicon, on average, and 0.5 eV too high on germanium. Barriers for holes were 0.7 eV too high on average, and Al₂O₃'s and HfO₂'s on silicon 0.9 to 2.3 eV too high. Nine of the alloy channels weren't compared, SiGe among them. The channel's gap, which the barrier for electrons subtracts, is unchecked, as are the density, the permittivity and the bonds.", "properties": {}}, "caveats": ["The potential feels no long-range field, and it sets where the ions near the interface end up, and so the interface's dipole. Melting eight pairs again in r²SCAN moved their mean barriers by up to 0.7 eV, and the standard errors leave that out.", "A stack has a gap if r²SCAN gives it over 0.3 eV at its one k-point. The others are averaged in, and the mean is unsound if they are the majority.", "By our own rule, a cell is partly crystallised if its cations' strongest Bragg peak is over half a perfect crystal's. Glassy ones have 0.15 to 0.4 of it, and some lie between.", "The hybrid's gaps of these glasses can miss those of real films by about 2 eV either way. Silica's is 9.9 eV against a measured 8.9 (Afanas'ev and Stesmans, 2000)."], "this_stack": {"electron_barrier_ev": 0.704, "hole_barrier_ev": 3.672, "r2scan_gap_at_one_k_point_ev": 0.894}, "mean_of_all_stacks": {"electron_barrier_ev": 0.762, "hole_barrier_ev": 3.614, "percent_with_a_gap": 100.0}, "partly_crystallised": false, "strongest_bragg_peak_of_the_cations": 0.188, "mean_atom_of_the_channel_faces": {"bonds_to_insulator_anions": 2.0, "bonds_to_insulator_cations": 0.0, "bonds_along_the_face": 0.0, "share_with_under_four_bonds": 0.062}, "largest_force_left_ev_angstrom": 0.074, "quench_ps": 14.1, "structure_from_learned_potential": {"lattice_angstrom": [[11.106, 0.0, 0.0], [0.0, 11.106, 0.0], [0.0, 0.0, 31.218]], "sites_fractional": [["Si", 0.0044, 0.0099, 0.4438], ["Ge", 0.2711, 0.2552, 0.4437], ["Si", 0.973, 0.4739, 0.4464], ["Ge", 0.2738, 0.7649, 0.4417], ["Si", 0.4715, 0.9771, 0.4434], ["Ge", 0.771, 0.2667, 0.4419], ["Si", 0.479, 0.4744, 0.4493], ["Ge", 0.7189, 0.7529, 0.4547], ["Si", 0.1198, 0.3729, 0.4031], ["Ge", 0.3787, 0.1182, 0.3974], ["Si", 0.1163, 0.8705, 0.4016], ["Ge", 0.3922, 0.6226, 0.401], ["Si", 0.6194, 0.3764, 0.4023], ["Ge", 0.8812, 0.1245, 0.3977], ["Si", 0.6203, 0.8806, 0.4011], ["Ge", 0.8621, 0.622, 0.406], ["Si", 0.0061, 0.251, 0.3555], ["Ge", 0.2413, 0.9966, 0.356], ["Si", 0.9945, 0.7442, 0.3585], ["Ge", 0.2478, 0.5024, 0.3584], ["Si", 0.5038, 0.2488, 0.3563], ["Ge", 0.7462, 0.0019, 0.356], ["Si", 0.508, 0.7506, 0.3558], ["Ge", 0.7428, 0.5004, 0.357], ["Si", 0.1223, 0.125, 0.3113], ["Ge", 0.3778, 0.375, 0.3113], ["Si", 0.1223, 0.625, 0.3113], ["Ge", 0.3778, 0.875, 0.3113], ["Si", 0.6223, 0.125, 0.3113], ["Ge", 0.8778, 0.375, 0.3113], ["Si", 0.6223, 0.625, 0.3113], ["Ge", 0.8778, 0.875, 0.3113], ["Si", 0.0027, 0.0, 0.2668], ["Ge", 0.2472, 0.25, 0.2668], ["Si", 0.0027, 0.5, 0.2668], ["Ge", 0.2472, 0.75, 0.2668], ["Si", 0.5027, 0.0, 0.2668], ["Ge", 0.7472, 0.25, 0.2668], ["Si", 0.5027, 0.5, 0.2668], ["Ge", 0.7472, 0.75, 0.2668], ["Si", 0.1223, 0.375, 0.2223], ["Ge", 0.3778, 0.125, 0.2223], ["Si", 0.1223, 0.875, 0.2223], ["Ge", 0.3778, 0.625, 0.2223], ["Si", 0.6223, 0.375, 0.2223], ["Ge", 0.8778, 0.125, 0.2223], ["Si", 0.6223, 0.875, 0.2223], ["Ge", 0.8778, 0.625, 0.2223], ["Si", 0.0027, 0.25, 0.1779], ["Ge", 0.2472, 0.0, 0.1779], ["Si", 0.0027, 0.75, 0.1779], ["Ge", 0.2472, 0.5, 0.1779], ["Si", 0.5027, 0.25, 0.1779], ["Ge", 0.7472, 0.0, 0.1779], ["Si", 0.5027, 0.75, 0.1779], ["Ge", 0.7472, 0.5, 0.1779], ["Si", 0.1223, 0.125, 0.1334], ["Ge", 0.3778, 0.375, 0.1334], ["Si", 0.1223, 0.625, 0.1334], ["Ge", 0.3778, 0.875, 0.1334], ["Si", 0.6223, 0.125, 0.1334], ["Ge", 0.8778, 0.375, 0.1334], ["Si", 0.6223, 0.625, 0.1334], ["Ge", 0.8778, 0.875, 0.1334], ["Si", 0.003, 0.0034, 0.0889], ["Ge", 0.242, 0.2541, 0.0886], ["Si", 0.9924, 0.5126, 0.0905], ["Ge", 0.2484, 0.7503, 0.0887], ["Si", 0.5043, 0.9983, 0.0895], ["Ge", 0.7499, 0.2482, 0.0895], ["Si", 0.5001, 0.5022, 0.0899], ["Ge", 0.7438, 0.7563, 0.0862], ["Si", 0.1132, 0.3902, 0.0489], ["Ge", 0.3757, 0.1235, 0.0473], ["Si", 0.0968, 0.8563, 0.0467], ["Ge", 0.3906, 0.6334, 0.0438], ["Si", 0.6161, 0.3721, 0.0487], ["Ge", 0.8859, 0.1326, 0.0431], ["Si", 0.621, 0.8833, 0.0401], ["Ge", 0.8771, 0.6385, 0.041], ["Si", 0.9678, 0.3015, 0.0042], ["Ge", 0.2538, 0.967, 0.0145], ["Si", 0.0092, 0.6995, 0.9829], ["Ge", 0.231, 0.5284, 0.0062], ["Si", 0.5229, 0.2258, 0.0057], ["Ge", 0.7411, 0.0287, 0.997], ["Si", 0.4753, 0.7835, 0.9961], ["Ge", 0.7419, 0.4947, 0.0037], ["O", 0.4173, 0.4635, 0.6935], ["Ti", 0.7332, 0.4539, 0.6677], ["O", 0.8214, 0.9579, 0.721], ["O", 0.8831, 0.0394, 0.6409], ["O", 0.0959, 0.566, 0.5773], ["O", 0.6407, 0.0965, 0.6424], ["Si", 0.5958, 0.8137, 0.5385], ["Ti", 0.1364, 0.3809, 0.5774], ["O", 0.2948, 0.0717, 0.6936], ["O", 0.584, 0.6159, 0.8615], ["O", 0.1014, 0.4772, 0.8073], ["O", 0.4853, 0.2479, 0.6511], ["O", 0.0129, 0.7603, 0.633], ["O", 0.5272, 0.2017, 0.5544], ["Ti", 0.3736, 0.3419, 0.9228], ["O", 0.9868, 0.8256, 0.9591], ["Ti", 0.633, 0.108, 0.5245], ["O", 0.0638, 0.9027, 0.882], ["O", 0.3398, 0.5982, 0.8222], ["O", 0.0326, 0.3075, 0.9573], ["O", 0.365, 0.6337, 0.5693], ["Si", 0.3171, 0.1929, 0.7219], ["Ti", 0.6024, 0.2312, 0.605], ["O", 0.0695, 0.2668, 0.5421], ["O", 0.2363, 0.2453, 0.9137], ["O", 0.2009, 0.452, 0.6345], ["O", 0.531, 0.5568, 0.7632], ["O", 0.2304, 0.1992, 0.7633], ["O", 0.4372, 0.4146, 0.5967], ["O", 0.2839, 0.2026, 0.4978], ["O", 0.121, 0.0028, 0.6333], ["O", 0.8449, 0.3734, 0.9954], ["O", 0.4369, 0.7622, 0.7169], ["O", 0.5928, 0.0359, 0.7277], ["Ti", 0.9695, 0.9675, 0.9267], ["O", 0.076, 0.0714, 0.9493], ["Si", 0.1688, 0.8984, 0.8474], ["O", 0.9771, 0.8288, 0.7665], ["O", 0.6559, 0.706, 0.5675], ["O", 0.4342, 0.2961, 0.9736], ["Ti", 0.3764, 0.7859, 0.6014], ["O", 0.033, 0.5415, 0.487], ["Ti", 0.124, 0.6299, 0.5227], ["O", 0.4368, 0.4974, 0.9196], ["O", 0.3655, 0.8985, 0.645], ["O", 0.0918, 0.1105, 0.4646], ["O", 0.3729, 0.3775, 0.4472], ["O", 0.2554, 0.2857, 0.6883], ["Ti", 0.3347, 0.8906, 0.7018], ["O", 0.1384, 0.9979, 0.5498], ["O", 0.7338, 0.8183, 0.7718], ["O", 0.2451, 0.6891, 0.4904], ["O", 0.144, 0.2446, 0.8365], ["O", 0.8067, 0.06, 0.8002], ["Ti", 0.3966, 0.4961, 0.5467], ["O", 0.7206, 0.854, 0.6329], ["O", 0.1842, 0.8372, 0.7112], ["Ti", 0.4589, 0.6356, 0.6829], ["Ti", 0.1825, 0.6165, 0.8272], ["Ti", 0.3626, 0.3688, 0.6462], ["O", 0.4702, 0.2697, 0.8855], ["O", 0.8135, 0.996, 0.9479], ["Si", 0.2258, 0.1473, 0.811], ["O", 0.6929, 0.3645, 0.6229], ["O", 0.1491, 0.6669, 0.995], ["Ti", 0.1763, 0.1481, 0.6514], ["Ti", 0.5319, 0.2103, 0.8358], ["O", 0.777, 0.181, 0.7068], ["Ti", 0.5161, 0.4006, 0.7441], ["Ti", 0.6765, 0.7038, 0.6249], ["Ti", 0.0802, 0.8983, 0.5917], ["O", 0.5248, 0.3337, 0.7997], ["O", 0.464, 0.8493, 0.558], ["Si", 0.8521, 0.8252, 0.7403], ["O", 0.0422, 0.0379, 0.73], ["Ti", 0.6108, 0.169, 0.6954], ["O", 0.2258, 0.2417, 0.607], ["Ti", 0.1596, 0.6327, 0.6288], ["Ti", 0.8415, 0.1751, 0.8387], ["Ti", 0.7677, 0.996, 0.6039], ["Ti", 0.0852, 0.4946, 0.9216], ["Ti", 0.5635, 0.5925, 0.9193], ["O", 0.035, 0.2165, 0.6733], ["O", 0.5029, 0.506, 0.4989], ["O", 0.6726, 0.9405, 0.5461], ["O", 0.945, 0.125, 0.8837], ["O", 0.6278, 0.5868, 0.6753], ["O", 0.8814, 0.4162, 0.6891], ["O", 0.0283, 0.3809, 0.8818], ["O", 0.3632, 0.8896, 0.4586], ["O", 0.8146, 0.7656, 0.5008], ["O", 0.1553, 0.7812, 0.8155], ["O", 0.0424, 0.5746, 0.6719], ["Si", 0.9162, 0.8516, 0.5206], ["O", 0.587, 0.7639, 0.4891], ["O", 0.8213, 0.6034, 0.6359], ["O", 0.6836, 0.5275, 0.9521], ["O", 0.9245, 0.3013, 0.8124], ["O", 0.6927, 0.2172, 0.8536], ["O", 0.7231, 0.1976, 0.4891], ["O", 0.524, 0.7278, 0.9519], ["O", 0.2023, 0.7816, 0.5935], ["O", 0.876, 0.3752, 0.4627], ["O", 0.735, 0.1415, 0.5749], ["O", 0.9772, 0.5854, 0.9498], ["Ti", 0.1476, 0.1398, 0.5198], ["O", 0.3289, 0.9489, 0.7646], ["O", 0.2243, 0.4636, 0.9527], ["Ti", 0.0256, 0.3913, 0.6631], ["O", 0.3642, 0.8769, 0.9876], ["Ti", 0.6867, 0.979, 0.7722], ["O", 0.9046, 0.9149, 0.5683], ["O", 0.4952, 0.8045, 0.8086], ["O", 0.1457, 0.0178, 0.8137], ["O", 0.5085, 0.7171, 0.6328], ["O", 0.9307, 0.9543, 0.484], ["Ti", 0.4142, 0.948, 0.8134], ["Si", 0.0482, 0.3576, 0.8298], ["Si", 0.9315, 0.6702, 0.6617], ["O", 0.6215, 0.1361, 0.9846], ["O", 0.3606, 0.1265, 0.8281], ["O", 0.4541, 0.2299, 0.7322], ["O", 0.3039, 0.6572, 0.6551], ["O", 0.9885, 0.3807, 0.6099], ["O", 0.8665, 0.7224, 0.7042], ["O", 0.1464, 0.5995, 0.8826], ["O", 0.2424, 0.4468, 0.5352], ["Ti", 0.0805, 0.2083, 0.9133], ["O", 0.0359, 0.7712, 0.529], ["O", 0.5347, 0.0391, 0.4834], ["Ti", 0.1117, 0.9172, 0.7555], ["Ti", 0.9058, 0.0911, 0.6949], ["Ti", 0.4982, 0.6441, 0.8125], ["O", 0.3094, 0.908, 0.8595], ["O", 0.6421, 0.3614, 0.7116], ["O", 0.565, 0.0366, 0.8134]]}, "structure_after_r2scan": {"lattice_angstrom": [[11.106, 0.0, 0.0], [0.0, 11.106, 0.0], [0.0, 0.0, 31.218]], "sites_fractional": [["Si", 0.0065, 0.0096, 0.4411], ["Ge", 0.2718, 0.2577, 0.4409], ["Si", 0.974, 0.4743, 0.4445], ["Ge", 0.2755, 0.7663, 0.4389], ["Si", 0.4724, 0.9767, 0.4414], ["Ge", 0.7742, 0.2677, 0.44], ["Si", 0.4808, 0.472, 0.4469], ["Ge", 0.7254, 0.7532, 0.4498], ["Si", 0.1197, 0.3731, 0.4022], ["Ge", 0.3793, 0.1195, 0.3964], ["Si", 0.116, 0.8675, 0.4006], ["Ge", 0.3942, 0.6232, 0.4], ["Si", 0.6206, 0.3728, 0.4016], ["Ge", 0.8822, 0.1256, 0.3964], ["Si", 0.6219, 0.8824, 0.3996], ["Ge", 0.8629, 0.6197, 0.4041], ["Si", 0.0068, 0.2521, 0.3545], ["Ge", 0.2413, 0.9959, 0.3554], ["Si", 0.9937, 0.7439, 0.3573], ["Ge", 0.2484, 0.5019, 0.3576], ["Si", 0.5038, 0.2487, 0.3551], ["Ge", 0.7471, 0.0024, 0.3547], ["Si", 0.5088, 0.7513, 0.3549], ["Ge", 0.7422, 0.4979, 0.3559], ["Si", 0.1223, 0.125, 0.3113], ["Ge", 0.3778, 0.375, 0.3113], ["Si", 0.1223, 0.625, 0.3113], ["Ge", 0.3778, 0.875, 0.3113], ["Si", 0.6223, 0.125, 0.3113], ["Ge", 0.8778, 0.375, 0.3113], ["Si", 0.6223, 0.625, 0.3113], ["Ge", 0.8778, 0.875, 0.3113], ["Si", 0.0027, 0.0, 0.2668], ["Ge", 0.2472, 0.25, 0.2668], ["Si", 0.0027, 0.5, 0.2668], ["Ge", 0.2472, 0.75, 0.2668], ["Si", 0.5027, 0.0, 0.2668], ["Ge", 0.7472, 0.25, 0.2668], ["Si", 0.5027, 0.5, 0.2668], ["Ge", 0.7472, 0.75, 0.2668], ["Si", 0.1223, 0.375, 0.2223], ["Ge", 0.3778, 0.125, 0.2223], ["Si", 0.1223, 0.875, 0.2223], ["Ge", 0.3778, 0.625, 0.2223], ["Si", 0.6223, 0.375, 0.2223], ["Ge", 0.8778, 0.125, 0.2223], ["Si", 0.6223, 0.875, 0.2223], ["Ge", 0.8778, 0.625, 0.2223], ["Si", 0.0027, 0.25, 0.1779], ["Ge", 0.2472, 0.0, 0.1779], ["Si", 0.0027, 0.75, 0.1779], ["Ge", 0.2472, 0.5, 0.1779], ["Si", 0.5027, 0.25, 0.1779], ["Ge", 0.7472, 0.0, 0.1779], ["Si", 0.5027, 0.75, 0.1779], ["Ge", 0.7472, 0.5, 0.1779], ["Si", 0.1223, 0.125, 0.1334], ["Ge", 0.3778, 0.375, 0.1334], ["Si", 0.1223, 0.625, 0.1334], ["Ge", 0.3778, 0.875, 0.1334], ["Si", 0.6223, 0.125, 0.1334], ["Ge", 0.8778, 0.375, 0.1334], ["Si", 0.6223, 0.625, 0.1334], ["Ge", 0.8778, 0.875, 0.1334], ["Si", 0.0069, 0.9994, 0.0892], ["Ge", 0.2458, 0.2501, 0.0889], ["Si", 0.9947, 0.5095, 0.0902], ["Ge", 0.2501, 0.7472, 0.0884], ["Si", 0.5052, 0.9967, 0.0892], ["Ge", 0.7521, 0.2452, 0.0895], ["Si", 0.5025, 0.4983, 0.0897], ["Ge", 0.747, 0.7527, 0.0859], ["Si", 0.114, 0.3828, 0.0492], ["Ge", 0.3769, 0.1205, 0.0457], ["Si", 0.0949, 0.8495, 0.0459], ["Ge", 0.3904, 0.6264, 0.0432], ["Si", 0.6157, 0.3647, 0.0482], ["Ge", 0.8879, 0.1254, 0.0433], ["Si", 0.6221, 0.8775, 0.04], ["Ge", 0.8769, 0.6298, 0.0397], ["Si", 0.9684, 0.2936, 0.005], ["Ge", 0.2592, 0.9545, 0.0181], ["Si", 0.0082, 0.6798, 0.981], ["Ge", 0.2319, 0.5176, 0.0065], ["Si", 0.5284, 0.2169, 0.0046], ["Ge", 0.7445, 0.0197, 0.9975], ["Si", 0.4763, 0.7764, 0.9967], ["Ge", 0.7441, 0.4814, 0.0038], ["O", 0.4288, 0.4559, 0.6931], ["Ti", 0.7438, 0.4464, 0.6648], ["O", 0.8361, 0.9484, 0.7173], ["O", 0.8908, 0.0321, 0.6372], ["O", 0.1123, 0.551, 0.5709], ["O", 0.648, 0.0875, 0.6397], ["Si", 0.604, 0.8079, 0.534], ["Ti", 0.1472, 0.3651, 0.5728], ["O", 0.3104, 0.057, 0.689], ["O", 0.5896, 0.6062, 0.8628], ["O", 0.1043, 0.4619, 0.8081], ["O", 0.4945, 0.2408, 0.6478], ["O", 0.0202, 0.7482, 0.6269], ["O", 0.5355, 0.2068, 0.5522], ["Ti", 0.3753, 0.3323, 0.9211], ["O", 0.9855, 0.8038, 0.9555], ["Ti", 0.6362, 0.1057, 0.5216], ["O", 0.073, 0.8936, 0.8807], ["O", 0.3448, 0.5755, 0.8232], ["O", 0.0384, 0.2916, 0.9586], ["O", 0.3688, 0.6237, 0.5628], ["Si", 0.329, 0.1781, 0.7178], ["Ti", 0.6137, 0.2263, 0.6026], ["O", 0.0752, 0.2628, 0.5349], ["O", 0.2399, 0.2281, 0.9129], ["O", 0.2084, 0.436, 0.631], ["O", 0.5445, 0.535, 0.7666], ["O", 0.2418, 0.1788, 0.7589], ["O", 0.4557, 0.424, 0.5997], ["O", 0.292, 0.1945, 0.494], ["O", 0.1293, 0.9876, 0.6305], ["O", 0.8467, 0.3622, 0.9918], ["O", 0.4512, 0.7508, 0.7105], ["O", 0.6079, 0.0269, 0.7256], ["Ti", 0.9718, 0.9484, 0.9266], ["O", 0.0777, 0.0509, 0.9508], ["Si", 0.1745, 0.8823, 0.8453], ["O", 0.9918, 0.8171, 0.7619], ["O", 0.6675, 0.701, 0.5626], ["O", 0.4472, 0.2813, 0.9683], ["Ti", 0.382, 0.7733, 0.5949], ["O", 0.0375, 0.5438, 0.4846], ["Ti", 0.1248, 0.6383, 0.5196], ["O", 0.4361, 0.4891, 0.9193], ["O", 0.371, 0.883, 0.6394], ["O", 0.1016, 0.1052, 0.4605], ["O", 0.3646, 0.3867, 0.4466], ["O", 0.2673, 0.2704, 0.6838], ["Ti", 0.345, 0.8776, 0.6966], ["O", 0.1451, 0.9918, 0.5467], ["O", 0.7479, 0.8079, 0.7683], ["O", 0.2479, 0.6873, 0.4877], ["O", 0.1547, 0.2306, 0.8316], ["O", 0.8173, 0.0471, 0.7987], ["Ti", 0.4139, 0.4828, 0.5455], ["O", 0.7247, 0.8457, 0.6296], ["O", 0.1957, 0.8228, 0.7058], ["Ti", 0.468, 0.6253, 0.6761], ["Ti", 0.1865, 0.5977, 0.8289], ["Ti", 0.3768, 0.3654, 0.6462], ["O", 0.4664, 0.2685, 0.8792], ["O", 0.8194, 0.9843, 0.9485], ["Si", 0.2348, 0.1308, 0.8073], ["O", 0.7058, 0.3574, 0.6197], ["O", 0.1505, 0.6513, 0.9904], ["Ti", 0.1842, 0.1339, 0.6475], ["Ti", 0.5392, 0.1907, 0.8352], ["O", 0.7893, 0.1725, 0.7029], ["Ti", 0.5309, 0.3858, 0.7434], ["Ti", 0.6847, 0.6952, 0.6201], ["Ti", 0.0863, 0.8894, 0.5872], ["O", 0.5509, 0.3042, 0.7959], ["O", 0.4708, 0.8401, 0.553], ["Si", 0.8653, 0.8159, 0.7365], ["O", 0.0589, 0.0244, 0.7244], ["Ti", 0.6235, 0.1593, 0.693], ["O", 0.2226, 0.2202, 0.601], ["Ti", 0.1671, 0.6196, 0.6229], ["Ti", 0.8477, 0.1581, 0.8398], ["Ti", 0.7724, 0.9892, 0.6012], ["Ti", 0.09, 0.4737, 0.9232], ["Ti", 0.5636, 0.584, 0.9208], ["O", 0.0445, 0.2052, 0.6694], ["O", 0.5141, 0.4971, 0.4966], ["O", 0.6782, 0.9357, 0.5424], ["O", 0.9526, 0.1103, 0.8836], ["O", 0.6358, 0.5794, 0.6711], ["O", 0.8911, 0.4095, 0.6854], ["O", 0.0396, 0.3596, 0.8824], ["O", 0.3625, 0.8912, 0.4569], ["O", 0.8218, 0.7659, 0.4958], ["O", 0.1595, 0.7609, 0.8157], ["O", 0.0509, 0.5643, 0.6661], ["Si", 0.9161, 0.8561, 0.5171], ["O", 0.5937, 0.7595, 0.4846], ["O", 0.8292, 0.5951, 0.6317], ["O", 0.6826, 0.5172, 0.9523], ["O", 0.9284, 0.2856, 0.8139], ["O", 0.6972, 0.1902, 0.856], ["O", 0.7274, 0.1941, 0.4872], ["O", 0.5251, 0.7212, 0.9521], ["O", 0.2072, 0.7687, 0.5866], ["O", 0.8764, 0.3772, 0.4617], ["O", 0.7403, 0.1348, 0.5723], ["O", 0.976, 0.5632, 0.9487], ["Ti", 0.1566, 0.1329, 0.5157], ["O", 0.3356, 0.9293, 0.7608], ["O", 0.2305, 0.4438, 0.9536], ["Ti", 0.0355, 0.38, 0.6583], ["O", 0.3649, 0.8688, 0.9874], ["Ti", 0.6969, 0.9669, 0.7711], ["O", 0.9073, 0.9125, 0.5657], ["O", 0.4981, 0.7823, 0.8046], ["O", 0.1553, 0.0007, 0.8101], ["O", 0.5158, 0.7031, 0.6253], ["O", 0.9299, 0.9629, 0.4823], ["Ti", 0.4209, 0.9274, 0.81], ["Si", 0.055, 0.3398, 0.8303], ["Si", 0.9403, 0.6607, 0.657], ["O", 0.6287, 0.129, 0.9836], ["O", 0.3698, 0.1082, 0.8243], ["O", 0.4642, 0.2191, 0.7284], ["O", 0.312, 0.6417, 0.6487], ["O", 0.995, 0.3701, 0.6062], ["O", 0.8781, 0.7135, 0.6999], ["O", 0.1524, 0.5795, 0.8839], ["O", 0.27, 0.414, 0.5366], ["Ti", 0.0854, 0.1877, 0.9163], ["O", 0.0382, 0.778, 0.5255], ["O", 0.5338, 0.0382, 0.4823], ["Ti", 0.1265, 0.9047, 0.751], ["Ti", 0.9178, 0.0811, 0.6912], ["Ti", 0.5022, 0.624, 0.8144], ["O", 0.3168, 0.8909, 0.8558], ["O", 0.653, 0.3522, 0.7083], ["O", 0.5731, 0.0141, 0.8112]]}, "definitions": "The barrier for holes is the channel's valence edge less the insulator's, and that for electrons is the insulator's conduction edge less the channel's. By our own rule, the glass's valence edge passes over one filled level for every 20 anions, which in oxides usually puts it 0.2 to 0.7 eV under the highest, and with nitrogen can put it further. Its conduction edge passes over up to as many empty levels that are spread over fewer than ten atoms.", "run_times": ["r²SCAN and HSE06 on the channel's crystal in our DFT code (8 atoms): 40 s on 16 vCPUs (AMD EPYC).", "melt, quench and vibrations of the glass with PET-MAD, 6 runs (105 atoms): 2,420 to 3,205 s each on 4 vCPUs (AMD EPYC).", "r²SCAN relaxation of the glass in our DFT code, 6 runs (105 atoms): 201 to 1,240 s each on 16 vCPUs (AMD EPYC, Intel Xeon).", "levels of the glass in our DFT code, once with HSE06 and twice with dielectric-dependent PBE0, 6 runs (105 atoms): 332 to 901 s each on 16 vCPUs (AMD EPYC, Intel Xeon).", "melt and quench of the insulator on the channel with PET-MAD, 10 runs (224 atoms): 943 to 1,345 s each on 16 vCPUs (AMD EPYC).", "r²SCAN relaxation of the stack in our DFT code, 10 runs (224 atoms): 167 to 336 s each on 16 vCPUs (AMD EPYC)."]}